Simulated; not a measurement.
{"formula": "Y6As3P2Se", "space_group": "C2/m", "property": "orbital make-up of the electronic states", "method": {"name": "r²SCAN, with Löwdin's projections of the states", "program": "our DFT code", "known_error": "In our tests on 61 crystals, our DFT code and VASP agreed within 0.05 eV on a centre and 1 point on a share nine times in ten, but another choice of orbitals often changes a share by 10 to 60% of itself, and typically moves a centre by 0.1 eV, or by 0.3 for an early metal's d and 0.7 for a metal's p."}, "notes": ["Our DFT code projects the states on free atoms' orbitals, made orthogonal by Löwdin's method, and our own script averages over energy, so counts and shares are approximate.", "A shell's centre is the mean energy of the middle 80% of its filled states, over all its element's atoms, and its marks are the means around their 10% and 90% points. Its count includes its share of the bonds, so a formally empty shell has one too.", "Energies are from the Fermi level, and states are counted down to −17 eV. A shell may have gaps between its marks, so its centre is a mean and needn't be a level. Weight in a distant band can pull a mark far out, and the centre too.", "Densities of states are of both spins, and are converged to about 5%, except beside narrow peaks and in dips. Those at the Fermi level are averaged over about 0.1 eV, so beside a steep edge they take in its tail.", "The rest of the states lies in shells that aren't named, such as most elements' outer s, or in no orbital, as between the atoms. Most metals' empty p shells aren't projected on, so their neighbours' counts and shares take in part of that weight.", "The d shell of Y is wide enough to take in part of the neighbours' states, so its weight in the filled states and at the Fermi level can be too high.", "These states are calculated without spin–orbit coupling, which would split Se 4p."], "structure": {"cell": {"a": 17.757, "b": 4.076, "c": 8.157, "beta": 103.22}, "sites": [["Y", "4i", 0.1688, 0, 0.08], ["Y", "4i", 0.1702, 0, 0.5902], ["Y", "4i", 0.4977, 0, 0.241], ["As", "2a", 0, 0, 0], ["As", "4i", 0.3354, 0, 0.6663], ["P", "4i", 0.3337, 0, 0.1677], ["Se", "2c", 0, 0, 0.5]], "relaxed_in": "r²SCAN", "starting_structure": "a calculated one from the Alexandria database"}, "values": {"filled_shells": {"Y 4d": {"electrons_per_atom": 2.0, "centre_eV": null, "lower_mark_eV": null, "upper_mark_eV": -1.4}, "As 4s": {"electrons_per_atom": 1.5, "centre_eV": -10.98, "lower_mark_eV": -11.4, "upper_mark_eV": -10.3}, "As 4p": {"electrons_per_atom": 4.0, "centre_eV": -2.85, "lower_mark_eV": -4.2, "upper_mark_eV": -1.8}, "P 3p": {"electrons_per_atom": 4.0, "centre_eV": -2.95, "lower_mark_eV": -4.2, "upper_mark_eV": -1.9}, "Se 4p": {"electrons_per_atom": 4.7, "centre_eV": -4.64, "lower_mark_eV": -5.4, "upper_mark_eV": -3.1}}, "states_at_the_fermi_level_per_eV_per_atom": 0.16, "mean_states_per_eV_per_atom_in_ranges_from_the_fermi_level": {"−1.5 to 0 eV": 0.1, "−0.3 to 0 eV": 0.14, "0 to 0.3 eV": 0.21, "0 to 1.5 eV": 0.34}, "shares_at_the_fermi_level_percent": {"Y 4d": 80, "As 4p": 8, "P 3p": 5, "Se 4p": 2, "the rest": 4}, "states_at_the_fermi_level_per_eV_per_atom_of_its_element": {"Y 4d": 0.26, "As 4s": 0.001, "As 4p": 0.054, "P 3p": 0.049, "Se 4p": 0.039}}, "ground_state": {"method": "r²SCAN", "program": "our DFT code", "energy_above_hull_meV_per_atom": 9, "magnetic_order": "none"}, "notes_on_the_results": {"notes": ["Part of Y 4d lies far down, among the s bands, which pull its lower mark down to −9.4 eV, and can pull its centre too, which comes out at −3.52 eV, so neither is given as a value.", "Within 1.5 eV of the Fermi level the density of states, per eV and atom and averaged over about 0.1 eV, is highest (0.52) at the upper end of that range. Within 1.5 eV of the Fermi level it is lowest (0.052) at −0.85 eV."]}, "run_times": {"this_property": ["Our DFT code, r²SCAN single point with density of states (12 atoms, 405 k-points, 2,601-point k-mesh for the density of states): 1.7 min on 16 vCPUs (AMD EPYC)."]}}